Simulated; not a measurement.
{"formula": "RbNpF6", "space_group": "R-3", "property": "relaxed structure and formation energy", "method": {"name": "r²SCAN", "program": "dft", "known_error": "On compounds of Pa to Cm in our tests, with or without rVV10, it missed over 50 measured formation enthalpies by 0.07 to 0.08 eV per atom and 147 volumes by 2.2% on average."}, "notes": ["A learned potential took the relaxation's first steps, and DFT finished it. No distortion of lower symmetry was looked for, except any that an order of spins or orbitals brings, so the crystal may be unstable against one.", "The values with spin–orbit coupling rest on a further run, with no atom moved and the spins started along c. All the others leave it out. With Pa to Cm we haven't tested the coupling's effect on the formation energy against measurement, and it can differ much between functionals and between programs.", "The hull is built from a list of measured and predicted phases of these elements, in the same method. Most of those were relaxed by a learned potential and then loosely by DFT, which in a few left the potential's cell as it was.", "In our tests the cohesive energies of Th to Cm missed by up to 1 eV per atom.", "The formation energy is relative to bcc Rb, α-Np and F₂ molecules.", "A partly filled 5f shell has several states in r²SCAN, and a calculation can end in one that is up to 0.1 eV per atom above the lowest, with another gap and another ranking of the magnetic orders.", "The moments on neptunium are the spins alone, without the orbital moment, which opposes the spin and is usually as large or larger. The real moments on neptunium, and their order, may be quite different, or they may vanish.", "Neptunium has no stable isotope, so this crystal is radioactive.", "With spin–orbit coupling a gap in r²SCAN is usually too narrow, so it needn't be nearer the real one than the gap without.", "r²SCAN can choose the wrong magnetic order, or give one to a crystal that really has none."], "caution": "Some of these results are doubtful; see the notes after them.", "values": {"formation_energy_eV_per_atom": -3.541, "energy_above_hull_meV_per_atom": 0, "cohesive_energy_eV_per_atom": 4.84, "band_gap_eV": 1.29, "gap_is_direct": true, "least_direct_gap_eV": 1.29, "density_g_per_cm3": 5.27, "volume_Å3_per_atom": 17.18, "magnetic_order": "ferromagnetic", "kind_of_order_is_decided_in_this_method": false, "net_moment_μB_per_formula_unit": 2.0, "formation_energy_with_spin_orbit_eV_per_atom": -3.565, "band_gap_with_spin_orbit_eV": 1.13, "dimensions_of_bonding": 3, "is_polar": false, "nearest_neighbours_Å": {"Np–F": 2.07, "Rb–F": 2.95}, "neighbours": {"Rb": "12 F (6 at 2.95 and 6 at 3.18 Å) [RbF₁₂ cuboctahedron]", "Np": "6 F at 2.07 Å [NpF₆ octahedron]", "F": "1 Np at 2.07 Å and 2 Rb at 2.95 and 3.18 Å"}, "shortest_distances_of_other_pairs_Å": {"Rb–Np": 3.97}, "lowest_mixture_of_other_formulas": [{"formula": "Rb2NpF7", "space_group": "C2/c", "share_of_atoms": 0.568, "formation_energy_eV_per_atom": -3.465, "structure_is_by_analogy": true}, {"formula": "NpF6", "space_group": "Pnma", "share_of_atoms": 0.239, "formation_energy_eV_per_atom": -3.303, "structure_is_from": "the Materials Project"}, {"formula": "RbNp3F13", "space_group": "Pmc2_1", "share_of_atoms": 0.193, "formation_energy_eV_per_atom": -3.928, "structure_is_by_analogy": true}], "energy_above_that_mixture_meV_per_atom": -25}, "structure": {"cell": {"a": 7.746, "c": 7.938}, "sites": [["Rb", "3a", 0, 0, 0], ["Np", "3b", 0, 0, 0.5], ["F", "18f", 0.0512, 0.2342, 0.6571]], "relaxed_in": "r²SCAN", "before_relaxation": {"source": "a calculated one from the Alexandria database", "space_group": "R-3", "cell": {"a": 7.945, "c": 8.172}, "sites": [["Rb", "3a", 0, 0, 0], ["Np", "3b", 0, 0, 0.5], ["F", "18f", 0.062, 0.2327, 0.6535]]}}, "notes_on_the_results": {"notes": ["The lowest orders that were compared lie within 1 meV per magnetic atom of each other, so in this method the crystal would order only below about 10 K, if at all, unless other pairs of spins couple more strongly.", "Learned potentials relaxed some other structures of this formula and put them higher, and DFT didn't calculate them, so one may still be lower.", "The magnetic order is undecided, since the lowest states are too close to rank with confidence.", "A distortion to a lower symmetry strains the crystal by up to 2.5% and shifts atoms by up to 0.05 Å, which is averaged out in the structure that is given.", "The band gap is direct, at the zone-boundary point k = (0.5, 0, 0.5). Both edges of the gap belong to the majority spin. The valence bands are as high at the zone-boundary point k = (0.5, 0.5, 0), to within 0.01 eV. r²SCAN puts the filled 5f levels of neptunium too high and the empty ones too low, so the real gap may be much wider than r²SCAN's, as it was by 1.5 to 2 eV in our tests of three dioxides. Here k is in the reciprocal axes of the conventional cell."]}, "run_times": {"relaxation_and_ground_state": ["The learned potential PET-OMat, first guess at the structure, which DFT may not use (8 atoms): 9 s on 4 vCPUs (AMD EPYC).", "r²SCAN single point, 12 runs: from 10 s (8 atoms, 162 k-points, light settings) to 45 s (8 atoms, 81 k-points, spin-polarised) on 4 vCPUs (AMD EPYC), summing to 4.4 min.", "r²SCAN single point, 23 runs (spin-polarised): from 6 s (16 atoms, 48 k-points, light settings) to 1.7 min (8 atoms, 686 k-points) on 16 vCPUs, summing to 11 min.", "r²SCAN relaxation, 3 runs (spin-polarised): from 78 s (16 atoms, 40 k-points, 8 steps) to 2.5 min (8 atoms, 80 k-points, 16 steps) on 16 vCPUs (AMD EPYC), summing to 5.5 min.", "r²SCAN single point with band energies, 2 runs (8 atoms, 320 k-points, spin-polarised): 28 s (bands at 31 k-points) and 44 s (bands at 237 k-points) on 16 vCPUs (AMD EPYC).", "r²SCAN single point with band energies (8 atoms, 48 k-points, bands at 17 k-points, spin-polarised): 24 s on 4 vCPUs (AMD EPYC).", "r²SCAN+SOC single point with band energies, 2 runs (8 atoms, 48 k-points): 41 s (bands at 17 k-points) and 2.3 min (with a search for the band edges over many further k-points) on 16 vCPUs.", "Together these used 5.8 vCPU-hours."]}}